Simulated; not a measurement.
{"formula": "Zr8Bi2S", "space_group": "C2/m", "property": "orbital make-up of the electronic states", "method": {"name": "r²SCAN, with Löwdin's projections of the states", "program": "our DFT code", "known_error": "In our tests on 61 crystals, our DFT code and VASP agreed within 0.05 eV on a centre and 1 point on a share nine times in ten, but another choice of orbitals often changes a share by 10 to 60% of itself, and typically moves a centre by 0.1 eV, or by 0.3 for an early metal's d and 0.7 for a metal's p."}, "notes": ["Our DFT code projects the states on free atoms' orbitals, made orthogonal by Löwdin's method, and our own script averages over energy, so counts and shares are approximate.", "A shell's centre is the mean energy of the middle 80% of its filled states, over all its element's atoms, and its marks are the means around their 10% and 90% points. Its count includes its share of the bonds, so a formally empty shell has one too.", "Energies are from the Fermi level, and states are counted down to −17 eV. A shell may have gaps between its marks, so its centre is a mean and needn't be a level. Weight in a distant band can pull a mark far out, and the centre too.", "Densities of states are of both spins, and are converged to about 5%, except beside narrow peaks and in dips. Those at the Fermi level are averaged over about 0.1 eV, so beside a steep edge they take in its tail.", "The rest of the states lies in shells that aren't named, such as most elements' outer s, or in no orbital, as between the atoms. Most metals' empty p shells aren't projected on, so their neighbours' counts and shares take in part of that weight.", "These states are calculated without spin–orbit coupling, which would split Bi 6p."], "values": {"filled_shells": {"Zr 4d": {"electrons_per_atom": 3.1, "centre_eV": -1.51, "lower_mark_eV": -4.6, "upper_mark_eV": -0.3}, "Bi 6s": {"electrons_per_atom": 1.6, "centre_eV": -11.77, "lower_mark_eV": -12.2, "upper_mark_eV": -9.8}, "Bi 6p": {"electrons_per_atom": 3.6, "centre_eV": -3.48, "lower_mark_eV": -4.8, "upper_mark_eV": -1.5}, "S 3p": {"electrons_per_atom": 4.5, "centre_eV": -5.76, "lower_mark_eV": -6.3, "upper_mark_eV": -4.1}}, "states_at_the_fermi_level_per_eV_per_atom": 0.64, "mean_states_per_eV_per_atom_in_ranges_from_the_fermi_level": {"−1.5 to 0 eV": 1.04, "−0.3 to 0 eV": 0.77, "0 to 0.3 eV": 0.54, "0 to 1.5 eV": 0.73}, "shares_at_the_fermi_level_percent": {"Zr 4d": 86, "Bi 6p": 4, "S 3p": 1, "the rest": 9}, "states_at_the_fermi_level_per_eV_per_atom_of_its_element": {"Zr 4d": 0.75, "Bi 6s": 0.015, "Bi 6p": 0.13, "S 3p": 0.066}}, "structure": {"cell": {"a": 16.701, "b": 3.8, "c": 7.982, "beta": 94.52}, "sites": [["Zr", "4i", 0.0856, 0, 0.5106], ["Zr", "4i", 0.1583, 0, 0.0415], ["Zr", "4i", 0.2985, 0, 0.6441], ["Zr", "4i", 0.4849, 0, 0.7791], ["Bi", "4i", 0.3259, 0, 0.2451], ["S", "2a", 0, 0, 0]], "relaxed_in": "r²SCAN", "starting_structure": "a calculated one from the Alexandria database"}, "ground_state": {"method": "r²SCAN", "program": "our DFT code", "energy_above_hull_meV_per_atom": 23, "magnetic_order": "none"}, "notes_on_the_results": {"notes": ["Within 1.5 eV of the Fermi level the density of states, per eV and atom and averaged over about 0.1 eV, is highest (1.32) at −1.45 eV. It stays above half of that from −2.08 to −0.03 eV, which reaches beyond those 1.5 eV. Within 1.5 eV of the Fermi level it is lowest (0.51) at +0.20 eV."]}, "run_times": {"this_property": ["Our DFT code, r²SCAN single point with density of states (11 atoms, 500 k-points, 2,916-point k-mesh for the density of states): 86 s on 16 vCPUs (AMD EPYC)."]}}